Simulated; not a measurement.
{"pair": "Tc–Cd", "atomic_numbers": [43, 48], "series": ["Short-range repulsion between Tc and another atom", "Short-range repulsion between Cd and another atom"], "about": "The energy of two neutral atoms as they're pushed together, over that of the separate atoms in the same method. It sets how an ion scatters and slows in plasma etching, sputtering and implantation. Each value is that of the lowest electronic state found with the nuclei at rest. A real collision can be too fast to stay in that state, and can eject electrons, and in a solid the neighbours change the last few eV.", "method": "All-electron calculations in PySCF, spin-unrestricted, with scalar relativity (spin-free X2C), Gaussian nuclei, density fitting and no spin–orbit coupling. The basis is Dyall's uncontracted all-electron triple-zeta one, to which we added even-tempered diffuse functions, and d and f functions in its gaps. It has no counterpoise correction. Of the functionals, r²SCAN is the main one, and only ωB97M-V has a term for dispersion.", "search": "At each distance r²SCAN searched the spins and the numbers of filled σ, π, δ and φ orbitals, in the like double-zeta basis, with real orbitals and the symmetry C2v. It moved one electron at a time, tried the neighbouring distances' configurations and orbitals, and tried opposite spins on the two atoms. The other methods ranked up to twelve of its configurations within 2 eV of its lowest, in that basis. Its own lowest few and each of theirs were then run in the triple-zeta basis, where each method gives its lowest. They all start from r²SCAN's orbitals, so they can miss a state that it puts higher or lacks, as where Hartree–Fock would part the two spins further, or slide into another of the same symmetry. No solution's stability was tested, so one may be a saddle point, and too high. For each free atom, up to eight within 2 eV were run in every method. A d-block atom was also run from every high-spin filling of its s and d orbitals, and of their hybrids. Under about 100 eV, Hartree–Fock then made a like search of its own for the pair, and gives the lower of its two results. MP2 and CCSD(T) weren't run on that search's states. Since r²SCAN doesn't keep Tc's d⁵s², every method, with MP2 and CCSD(T), was also run under about 15 eV from the free atoms' Hartree–Fock orbitals, with Tc in that state and any spins opposed, and gives its lowest result.", "correlated_methods": "CCSD(T) is unrestricted MP2 in the triple-zeta basis, plus the difference between CCSD(T) and MP2 in the double-zeta one, without its highest empty orbitals. For the pair it's the lowest over the configurations that are lowest in r²SCAN, ωB97M-V or MP2. A run with an amplitude over 0.6 has broken down, and isn't counted, for the pair or for an atom. CCSD(T) also needs the same Hartree–Fock determinant in both bases. So under 100 eV it isn't given where a jump in the difference between their MP2 correlation energies suggests otherwise, as at about 0.2% of points. MP2 and CCSD(T) correlate the outer 35 of the 91 electrons, and are given only at distances where a gap still lies between those and the rest. In MP2 tests of four heavy pairs that freeze shallow shells, that raised the repulsion by up to 4% at 20 to 110 eV, and by up to 16% at a few eV.", "formulas": "ZBL, Kr–C and Molière aren't calculations of this pair. They're the general screened Coulomb formulas that simulators of sputtering and implantation use, with the last two on Firsov's screening length, as in SDTrimSP's manual (Mutzke et al., report IPP 2019-02).", "numerical_checks": "A sample of 89 pairs was searched again, about twice as widely. Atoms with open d shells are the hardest to search, and there is one such atom in 39 of those pairs, and two in 14. Of the sample's 1845 distances, the second search was over 0.05 eV lower at 5 (at worst by 0.08 eV, for Mg–La at 2.2 Å, or 4% of its energy of 2.11 eV), and the first at 4 (at worst by 0.12 eV, for Br–Zr at 2 Å, or 7.1% of its energy of -1.67 eV). At 24 test geometries of 12 pairs, a much finer grid, exact integrals on the same density, and dropping fewer nearly dependent functions each moved r²SCAN's repulsion by at most 0.004 eV, and at most 0.7%.", "lab_check": "This sort of pair hasn't been checked against measurements, which we have only for pairs of noble gases. Pairs of noble gases missed our check against 26 curves of 14 pairs, which were fitted to the scattering of fast beams between 1954 and 1974, and mostly come from one review (Leonas, Sov. Phys. Usp. 15, 266 (1973)). At the middles of those curves, from 0.4 to 78 eV, r²SCAN's closest approach is off by a mean 5.4% (the mark was 5%, the signed mean is +3.7% and the worst 13%), CCSD(T)'s by 5.4% and the ZBL formula's by 9.7%. In its changes between pairs, of a mean 0.61 Å, r²SCAN is off by 21% (the mark was a third), with the right sign in 219 of the 222 over 0.1 Å.", "doubts": ["Some of these results are doubtful; see the notes after them."], "free_atoms_in_r²SCAN": {"Tc": {"spin": 5, "highest_filled_level_eV": -3.62}, "Cd": {"spin": 0, "highest_filled_level_eV": -5.84}}, "energies_eV": [{"distance_Å": 0.35, "r²SCAN": 8224.8, "LDA": 8200.7, "PBE0": 8220.1, "ωB97M-V": 8225.3, "Hartree–Fock": 8243.6, "ZBL": 8215.2, "Kr–C": 7724.4, "Molière": 8639.2}, {"distance_Å": 0.4, "r²SCAN": 5637.5, "LDA": 5617.7, "PBE0": 5633.2, "ωB97M-V": 5637.1, "Hartree–Fock": 5650.0, "MP2": 5644.1, "CCSD(T)": 5645.6, "ZBL": 5682.7, "Kr–C": 5317.3, "Molière": 6216.2}, {"distance_Å": 0.45, "r²SCAN": 4019.5, "LDA": 4003.0, "PBE0": 4016.4, "ωB97M-V": 4019.5, "Hartree–Fock": 4031.1, "MP2": 4025.2, "CCSD(T)": 4025.8, "ZBL": 4041.1, "Kr–C": 3757.1, "Molière": 4570.6}, {"distance_Å": 0.5, "r²SCAN": 2969.1, "LDA": 2956.5, "PBE0": 2967.2, "ωB97M-V": 2969.9, "Hartree–Fock": 2978.9, "MP2": 2974.1, "CCSD(T)": 2975.0, "ZBL": 2939.1, "Kr–C": 2712.8, "Molière": 3414.4}, {"distance_Å": 0.6, "r²SCAN": 1702.4, "LDA": 1692.2, "PBE0": 1700.8, "ωB97M-V": 1702.9, "Hartree–Fock": 1711.9, "MP2": 1705.2, "CCSD(T)": 1706.6, "ZBL": 1638.4, "Kr–C": 1489.6, "Molière": 1970.7}, {"distance_Å": 0.7, "r²SCAN": 990.9, "LDA": 982.9, "PBE0": 989.5, "ωB97M-V": 991.3, "Hartree–Fock": 998.1, "MP2": 992.6, "CCSD(T)": 994.0, "ZBL": 962.6, "Kr–C": 862.4, "Molière": 1173.4}, {"distance_Å": 0.8, "r²SCAN": 577.2, "LDA": 571.5, "PBE0": 576.2, "ωB97M-V": 577.6, "Hartree–Fock": 582.2, "MP2": 578.1, "CCSD(T)": 579.2, "ZBL": 588.1, "Kr–C": 519.0, "Molière": 714.0}, {"distance_Å": 0.9, "r²SCAN": 348.3, "LDA": 344.2, "PBE0": 347.7, "ωB97M-V": 348.7, "Hartree–Fock": 352.3, "MP2": 348.7, "CCSD(T)": 349.7, "ZBL": 370.5, "Kr–C": 321.3, "Molière": 441.5}, {"distance_Å": 1.0, "r²SCAN": 218.8, "LDA": 215.3, "PBE0": 218.3, "ωB97M-V": 219.1, "Hartree–Fock": 222.5, "MP2": 218.8, "CCSD(T)": 219.8, "ZBL": 239.5, "Kr–C": 203.2, "Molière": 276.4}, {"distance_Å": 1.1, "r²SCAN": 141.9, "LDA": 138.7, "PBE0": 141.6, "ωB97M-V": 142.1, "Hartree–Fock": 145.9, "MP2": 141.7, "CCSD(T)": 142.8, "ZBL": 158.3, "Kr–C": 130.5, "Molière": 174.8}, {"distance_Å": 1.2, "r²SCAN": 94.08, "LDA": 90.97, "PBE0": 93.83, "ωB97M-V": 94.27, "Hartree–Fock": 98.62, "MP2": 93.65, "CCSD(T)": 94.97, "ZBL": 106.7, "Kr–C": 84.86, "Molière": 111.5}, {"distance_Å": 1.3, "r²SCAN": 63.16, "LDA": 60.1, "PBE0": 63.05, "ωB97M-V": 63.29, "Hartree–Fock": 68.2, "MP2": 62.25, "CCSD(T)": 63.97, "ZBL": 73.24, "Kr–C": 55.71, "Molière": 71.6}, {"distance_Å": 1.4, "r²SCAN": 42.73, "LDA": 39.85, "PBE0": 42.67, "ωB97M-V": 42.84, "Hartree–Fock": 47.98, "MP2": 41.79, "ZBL": 51.11, "Kr–C": 36.84, "Molière": 46.26}, {"distance_Å": 1.5, "r²SCAN": 29.04, "LDA": 26.7, "PBE0": 29.17, "ωB97M-V": 29.39, "Hartree–Fock": 34.01, "MP2": 29.3, "CCSD(T)": 30.05, "ZBL": 36.2, "Kr–C": 24.52, "Molière": 30.04}, {"distance_Å": 1.6, "r²SCAN": 19.51, "LDA": 17.63, "PBE0": 19.83, "ωB97M-V": 20.05, "Hartree–Fock": 23.94, "MP2": 19.58, "CCSD(T)": 20.52, "ZBL": 26.0, "Kr–C": 16.4, "Molière": 19.59}, {"distance_Å": 1.8, "r²SCAN": 8.265, "LDA": 6.861, "PBE0": 8.531, "ωB97M-V": 8.902, "Hartree–Fock": 11.68, "MP2": 9.064, "CCSD(T)": 9.279, "ZBL": 13.89, "Kr–C": 7.433, "Molière": 8.43}, {"distance_Å": 2.0, "r²SCAN": 3.274, "LDA": 2.138, "PBE0": 3.482, "ωB97M-V": 3.788, "Hartree–Fock": 5.835, "MP2": 3.785, "CCSD(T)": 4.207, "ZBL": 7.72, "Kr–C": 3.413, "Molière": 3.672}, {"distance_Å": 2.2, "r²SCAN": 0.974, "LDA": 0.259, "PBE0": 1.163, "ωB97M-V": 1.608, "Hartree–Fock": 3.011, "MP2": 1.369, "CCSD(T)": 1.699, "ZBL": 4.423, "Kr–C": 1.584, "Molière": 1.616}, {"distance_Å": 2.4, "r²SCAN": -0.087, "LDA": -0.555, "PBE0": 0.053, "ωB97M-V": 0.472, "Hartree–Fock": 1.666, "MP2": 0.355, "CCSD(T)": 0.604, "ZBL": 2.593, "Kr–C": 0.741, "Molière": 0.717}, {"distance_Å": 2.6, "r²SCAN": -0.466, "LDA": -0.832, "PBE0": -0.371, "ωB97M-V": 0.021, "Hartree–Fock": 1.053, "MP2": 0.008, "CCSD(T)": 0.199, "ZBL": 1.547, "Kr–C": 0.349, "Molière": 0.32}], "closest_approach": {"about": "The turning point of a head-on collision with that energy in the centre-of-mass frame, by interpolating each method's energies.", "values": [{"energy_eV": 1, "distance_Å": {"r²SCAN": 2.197, "LDA": 2.1, "PBE0": 2.221, "ωB97M-V": 2.289, "MP2": 2.254, "CCSD(T)": 2.305, "ZBL": 2.773, "Kr–C": 2.321, "Molière": 2.318}, "formulas'_errors_in_%_of_r²SCAN's_distance": {"ZBL": 26.2, "Kr–C": 5.7, "Molière": 5.5}, "of_the_methods_but_Hartree–Fock": {"spread_in_%_of_r²SCAN's_distance": 9.3, "against_ZBL": "all stop the atoms closer together"}}, {"energy_eV": 3, "distance_Å": {"r²SCAN": 2.017, "LDA": 1.947, "PBE0": 2.031, "ωB97M-V": 2.057, "Hartree–Fock": 2.201, "MP2": 2.049, "CCSD(T)": 2.078, "ZBL": 2.345, "Kr–C": 2.033, "Molière": 2.049}, "formulas'_errors_in_%_of_r²SCAN's_distance": {"ZBL": 16.2, "Kr–C": 0.8, "Molière": 1.6}, "of_the_methods_but_Hartree–Fock": {"spread_in_%_of_r²SCAN's_distance": 6.5, "against_ZBL": "all stop the atoms closer together"}}, {"energy_eV": 10, "distance_Å": {"r²SCAN": 1.756, "LDA": 1.723, "PBE0": 1.763, "ωB97M-V": 1.772, "Hartree–Fock": 1.844, "MP2": 1.775, "CCSD(T)": 1.781, "ZBL": 1.91, "Kr–C": 1.725, "Molière": 1.759}, "formulas'_errors_in_%_of_r²SCAN's_distance": {"ZBL": 8.8, "Kr–C": -1.8, "Molière": 0.2}, "of_the_methods_but_Hartree–Fock": {"spread_in_%_of_r²SCAN's_distance": 3.3, "against_ZBL": "all stop the atoms closer together"}}, {"energy_eV": 30, "distance_Å": {"r²SCAN": 1.492, "LDA": 1.471, "PBE0": 1.493, "ωB97M-V": 1.495, "Hartree–Fock": 1.536, "MP2": 1.494, "CCSD(T)": 1.5, "ZBL": 1.556, "Kr–C": 1.45, "Molière": 1.5}, "formulas'_errors_in_%_of_r²SCAN's_distance": {"ZBL": 4.3, "Kr–C": -2.8, "Molière": 0.6}, "of_the_methods_but_Hartree–Fock": {"spread_in_%_of_r²SCAN's_distance": 2.0, "against_ZBL": "all stop the atoms closer together"}}, {"energy_eV": 100, "distance_Å": {"r²SCAN": 1.185, "LDA": 1.177, "PBE0": 1.184, "ωB97M-V": 1.185, "Hartree–Fock": 1.196, "MP2": 1.184, "CCSD(T)": 1.187, "ZBL": 1.217, "Kr–C": 1.162, "Molière": 1.224}, "formulas'_errors_in_%_of_r²SCAN's_distance": {"ZBL": 2.7, "Kr–C": -2.0, "Molière": 3.3}, "of_the_methods_but_Hartree–Fock": {"spread_in_%_of_r²SCAN's_distance": 0.8, "against_ZBL": "all stop the atoms closer together"}}, {"energy_eV": 300, "distance_Å": {"r²SCAN": 0.931, "LDA": 0.929, "PBE0": 0.931, "ωB97M-V": 0.932, "Hartree–Fock": 0.934, "MP2": 0.931, "CCSD(T)": 0.932, "ZBL": 0.948, "Kr–C": 0.915, "Molière": 0.982}, "formulas'_errors_in_%_of_r²SCAN's_distance": {"ZBL": 1.8, "Kr–C": -1.8, "Molière": 5.5}, "of_the_methods_but_Hartree–Fock": {"spread_in_%_of_r²SCAN's_distance": 0.4, "against_ZBL": "all stop the atoms closer together"}}, {"energy_eV": 1000, "distance_Å": {"r²SCAN": 0.698, "LDA": 0.697, "PBE0": 0.698, "ωB97M-V": 0.698, "Hartree–Fock": 0.7, "MP2": 0.699, "CCSD(T)": 0.699, "ZBL": 0.693, "Kr–C": 0.672, "Molière": 0.732}, "formulas'_errors_in_%_of_r²SCAN's_distance": {"ZBL": -0.8, "Kr–C": -3.8, "Molière": 4.8}, "of_the_methods_but_Hartree–Fock": {"spread_in_%_of_r²SCAN's_distance": 0.3, "against_ZBL": "all stop the atoms farther apart"}}, {"energy_eV": 3000, "distance_Å": {"r²SCAN": 0.4982, "LDA": 0.4975, "PBE0": 0.4981, "ωB97M-V": 0.4983, "Hartree–Fock": 0.4988, "MP2": 0.4985, "CCSD(T)": 0.4986, "ZBL": 0.4967, "Kr–C": 0.4842, "Molière": 0.523}, "formulas'_errors_in_%_of_r²SCAN's_distance": {"ZBL": -0.3, "Kr–C": -2.8, "Molière": 4.9}, "of_the_methods_but_Hartree–Fock": {"spread_in_%_of_r²SCAN's_distance": 0.2, "against_ZBL": "all stop the atoms farther apart"}}]}, "momentum_transfer_cross_section": {"about": "The classical scattering integral of 1 − cos θ over the impact area, at that energy in the centre-of-mass frame, by our own quadrature. A calculated curve counts only where it's positive, so the pair's attraction is left out. The nuclear stopping is the energy that the moving atom loses to one at rest, integrated over the impact area, and so is that area times half its loss in a head-on collision. It's for the elements' mean masses, and leaves out electronic stopping.", "values": [{"energy_eV": 100, "area_Å²": {"r²SCAN": 5.11, "LDA": 5.03, "PBE0": 5.11, "ωB97M-V": 5.11, "MP2": 5.08, "CCSD(T)": 5.13, "ZBL": 5.39, "Kr–C": 4.85, "Molière": 5.32}, "formulas'_errors_in_%_of_r²SCAN's_area": {"ZBL": 5.3, "Kr–C": -5.1, "Molière": 4.0}, "nuclear_stopping": {"Tc on Cd": {"energy_in_the_laboratory_eV": 187, "eV_Å²": {"r²SCAN": 476.0, "ZBL": 501.0}}, "Cd on Tc": {"energy_in_the_laboratory_eV": 215, "eV_Å²": {"r²SCAN": 547.0, "ZBL": 576.0}}}}, {"energy_eV": 300, "area_Å²": {"r²SCAN": 3.21, "LDA": 3.19, "PBE0": 3.2, "ωB97M-V": 3.21, "MP2": 3.2, "CCSD(T)": 3.21, "ZBL": 3.34, "Kr–C": 3.1, "Molière": 3.52}, "formulas'_errors_in_%_of_r²SCAN's_area": {"ZBL": 3.9, "Kr–C": -3.6, "Molière": 9.7}, "nuclear_stopping": {"Tc on Cd": {"energy_in_the_laboratory_eV": 561, "eV_Å²": {"r²SCAN": 896.0, "ZBL": 932.0}}, "Cd on Tc": {"energy_in_the_laboratory_eV": 644, "eV_Å²": {"r²SCAN": 1030.0, "ZBL": 1070.0}}}}, {"energy_eV": 1000, "area_Å²": {"r²SCAN": 1.84, "LDA": 1.83, "PBE0": 1.83, "ωB97M-V": 1.84, "MP2": 1.84, "CCSD(T)": 1.84, "ZBL": 1.84, "Kr–C": 1.73, "Molière": 2.04}, "formulas'_errors_in_%_of_r²SCAN's_area": {"ZBL": 0.4, "Kr–C": -5.5, "Molière": 11.3}, "nuclear_stopping": {"Tc on Cd": {"energy_in_the_laboratory_eV": 1871, "eV_Å²": {"r²SCAN": 1710.0, "ZBL": 1720.0}}, "Cd on Tc": {"energy_in_the_laboratory_eV": 2148, "eV_Å²": {"r²SCAN": 1960.0, "ZBL": 1970.0}}}}, {"energy_eV": 3000, "area_Å²": {"r²SCAN": 1.01, "LDA": 1.0, "PBE0": 1.01, "ωB97M-V": 1.01, "MP2": 1.01, "CCSD(T)": 1.01, "ZBL": 0.987, "Kr–C": 0.935, "Molière": 1.11}, "formulas'_errors_in_%_of_r²SCAN's_area": {"ZBL": -1.9, "Kr–C": -7.0, "Molière": 10.0}, "nuclear_stopping": {"Tc on Cd": {"energy_in_the_laboratory_eV": 5613, "eV_Å²": {"r²SCAN": 2810.0, "ZBL": 2760.0}}, "Cd on Tc": {"energy_in_the_laboratory_eV": 6445, "eV_Å²": {"r²SCAN": 3230.0, "ZBL": 3160.0}}}}]}, "electronic_states": {"about": "In r²SCAN. The screening is the energy as a share of the bare nuclei's repulsion. The spin is the excess of electrons with one spin over those with the other, or 2S. Where S² is well over S(S + 1), the determinant mixes several spin states, and its spin needn't be the true ground state's. Other methods' spins are given where their lowest configuration's differs. A dipole is positive if the second atom's end is. The next configuration's energy is over the lowest's, and is given only where one that was run lies within 1 eV. It has to differ in its numbers of σ, π, δ or φ electrons, or of doubly filled orbitals.", "values": [{"distance_Å": 0.35, "screening": 0.0969, "electrons": "35 σ, 38 π, 14 δ, 4 φ", "spin": 5, "S²": 8.76, "highest_filled_level_eV": -5.27, "dipole_D": -0.66, "starts_tried": 19}, {"distance_Å": 0.4, "screening": 0.0759, "electrons": "36 σ, 37 π, 14 δ, 4 φ", "spin": 3, "S²": 3.78, "highest_filled_level_eV": -4.09, "dipole_D": -1.11, "next_configuration_eV": 0.08, "starts_tried": 24}, {"distance_Å": 0.45, "screening": 0.0609, "electrons": "36 σ, 37 π, 14 δ, 4 φ", "spin": 3, "S²": 3.86, "highest_filled_level_eV": -4.13, "dipole_D": -2.03, "spin_in_other_methods": {"Hartree–Fock": 5}, "next_configuration_eV": 0.53, "starts_tried": 29}, {"distance_Å": 0.5, "screening": 0.0499, "electrons": "36 σ, 38 π, 16 δ, 1 φ", "spin": 5, "S²": 8.82, "highest_filled_level_eV": -4.71, "dipole_D": -2.92, "next_configuration_eV": 0.43, "starts_tried": 30}, {"distance_Å": 0.6, "screening": 0.0344, "electrons": "36 σ, 39 π, 16 δ", "spin": 1, "S²": 0.78, "highest_filled_level_eV": -4.39, "dipole_D": -4.22, "spin_in_other_methods": {"Hartree–Fock": 3}, "next_configuration_eV": 0.59, "starts_tried": 18}, {"distance_Å": 0.7, "screening": 0.0233, "electrons": "36 σ, 39 π, 16 δ", "spin": 1, "S²": 0.77, "highest_filled_level_eV": -3.94, "dipole_D": -4.08, "spin_in_other_methods": {"Hartree–Fock": 3}, "next_configuration_eV": 0.13, "starts_tried": 20}, {"distance_Å": 0.8, "screening": 0.0155, "electrons": "37 σ, 38 π, 16 δ", "spin": 3, "S²": 3.76, "highest_filled_level_eV": -4.23, "dipole_D": -0.53, "spin_in_other_methods": {"LDA": 1, "ωB97M-V": 1}, "next_configuration_eV": 0.13, "starts_tried": 21}, {"distance_Å": 0.9, "screening": 0.0105, "electrons": "37 σ, 38 π, 16 δ", "spin": 3, "S²": 3.76, "highest_filled_level_eV": -4.38, "dipole_D": -0.68, "next_configuration_eV": 0.33, "starts_tried": 20}, {"distance_Å": 1.0, "screening": 0.00736, "electrons": "37 σ, 38 π, 16 δ", "spin": 3, "S²": 3.76, "highest_filled_level_eV": -4.55, "dipole_D": -1.01, "next_configuration_eV": 0.55, "starts_tried": 19}, {"distance_Å": 1.1, "screening": 0.00525, "electrons": "37 σ, 38 π, 16 δ", "spin": 3, "S²": 3.76, "highest_filled_level_eV": -4.61, "dipole_D": -1.39, "next_configuration_eV": 0.59, "starts_tried": 18}, {"distance_Å": 1.2, "screening": 0.0038, "electrons": "37 σ, 38 π, 16 δ", "spin": 3, "S²": 3.76, "highest_filled_level_eV": -4.44, "dipole_D": -1.28, "next_configuration_eV": 0.33, "starts_tried": 19}, {"distance_Å": 1.3, "screening": 0.00276, "electrons": "37 σ, 38 π, 16 δ", "spin": 3, "S²": 3.75, "highest_filled_level_eV": -4.23, "dipole_D": -0.7, "spin_in_other_methods": {"LDA": 1, "ωB97M-V": 1, "MP2": 1, "CCSD(T)": 1}, "next_configuration_eV": 0.03, "starts_tried": 18}, {"distance_Å": 1.4, "screening": 0.00201, "electrons": "36 σ, 39 π, 16 δ", "spin": 1, "S²": 0.82, "highest_filled_level_eV": -3.74, "dipole_D": -3.48, "spin_in_other_methods": {"Hartree–Fock": 3}, "next_configuration_eV": 0.2, "starts_tried": 21}, {"distance_Å": 1.5, "screening": 0.00147, "electrons": "36 σ, 40 π, 15 δ", "spin": 1, "S²": 0.82, "highest_filled_level_eV": -3.91, "dipole_D": -3.22, "spin_in_other_methods": {"Hartree–Fock": 3}, "next_configuration_eV": 0.05, "starts_tried": 25}, {"distance_Å": 1.6, "screening": 0.00105, "electrons": "37 σ, 40 π, 14 δ", "spin": 3, "S²": 3.87, "highest_filled_level_eV": -4.09, "dipole_D": -2.27, "spin_in_other_methods": {"LDA": 1, "ωB97M-V": 1, "Hartree–Fock": 5, "MP2": 1, "CCSD(T)": 1}, "next_configuration_eV": 0.12, "starts_tried": 26}, {"distance_Å": 1.8, "screening": 0.000501, "electrons": "37 σ, 40 π, 14 δ", "spin": 3, "S²": 3.87, "highest_filled_level_eV": -3.82, "dipole_D": -1.81, "spin_in_other_methods": {"Hartree–Fock": 5}, "next_configuration_eV": 0.58, "starts_tried": 17}, {"distance_Å": 2.0, "screening": 0.00022, "electrons": "37 σ, 40 π, 14 δ", "spin": 3, "S²": 3.88, "highest_filled_level_eV": -3.6, "dipole_D": -1.37, "spin_in_other_methods": {"Hartree–Fock": 5, "MP2": 5}, "next_configuration_eV": 0.17, "starts_tried": 19}, {"distance_Å": 2.2, "screening": 7.21e-05, "electrons": "38 σ, 39 π, 14 δ", "spin": 5, "S²": 8.82, "highest_filled_level_eV": -4.11, "dipole_D": -0.37, "spin_in_other_methods": {"LDA": 3}, "next_configuration_eV": 0.24, "starts_tried": 20}, {"distance_Å": 2.4, "screening": -7.04e-06, "electrons": "38 σ, 39 π, 14 δ", "spin": 5, "S²": 8.82, "highest_filled_level_eV": -3.91, "dipole_D": -0.29, "next_configuration_eV": 0.35, "starts_tried": 21}, {"distance_Å": 2.6, "screening": -4.07e-05, "electrons": "38 σ, 39 π, 14 δ", "spin": 5, "S²": 8.82, "highest_filled_level_eV": -3.7, "dipole_D": -0.19, "next_configuration_eV": 0.25, "starts_tried": 21}]}, "convergence_with_the_basis": [{"distance_Å": 0.5, "r²SCAN_eV": {"double_zeta": 2989.4, "triple_zeta": 2969.1, "quadruple_zeta": 2956.7}, "triple_over_quadruple_in_%": 0.4}, {"distance_Å": 0.9, "r²SCAN_eV": {"double_zeta": 352.3, "triple_zeta": 348.3, "quadruple_zeta": 346.3}, "triple_over_quadruple_in_%": 0.6}, {"distance_Å": 1.5, "r²SCAN_eV": {"double_zeta": 29.55, "triple_zeta": 29.04, "quadruple_zeta": 28.93}, "triple_over_quadruple_in_%": 0.4}, {"distance_Å": 2.0, "r²SCAN_eV": {"double_zeta": 3.314, "triple_zeta": 3.274, "quadruple_zeta": 3.267}, "triple_over_quadruple_in_%": 0.2}], "against_VASP": {"about": "How close VASP's PAW files can come. These are other runs than those above: r²SCAN without spin and with Fermi smearing of 0.3 eV, for the pair and its atoms, so that both codes treat spin and occupations alike. The values are free energies. VASP had its PBE-made files, a cubic box of 11 Å and the stated cutoff. Its error is against PySCF with all electrons, and includes those of its frozen cores, its overlapping spheres, its cutoff and its box, and that of PySCF's basis. The box's reached 3.5% in tests with Cs, at 3 eV. VASP's error is given as a percentage only where the all-electron repulsion is over 3 eV. A null is a run that didn't converge or finish, as VASP's may not where its spheres overlap far.", "values": [{"distance_Å": 1.0, "all_electrons_eV": 216.3, "VASP_eV": {"Tc and Cd at 400 eV": 80.13, "Tc_pv and Cd at 400 eV": 201.6, "Tc_sv_GW and Cd_sv_GW at 900 eV": 253.9}, "error_in_%": {"Tc and Cd at 400 eV": -62.9, "Tc_pv and Cd at 400 eV": -6.8, "Tc_sv_GW and Cd_sv_GW at 900 eV": 17.4}}, {"distance_Å": 1.1, "all_electrons_eV": 139.3, "VASP_eV": {"Tc and Cd at 400 eV": 53.0, "Tc_pv and Cd at 400 eV": 132.3, "Tc_sv_GW and Cd_sv_GW at 900 eV": 155.3}, "error_in_%": {"Tc and Cd at 400 eV": -62.0, "Tc_pv and Cd at 400 eV": -5.1, "Tc_sv_GW and Cd_sv_GW at 900 eV": 11.4}}, {"distance_Å": 1.2, "all_electrons_eV": 91.27, "VASP_eV": {"Tc and Cd at 400 eV": 37.5, "Tc_pv and Cd at 400 eV": 86.7, "Tc_sv_GW and Cd_sv_GW at 900 eV": 97.75}, "error_in_%": {"Tc and Cd at 400 eV": -58.9, "Tc_pv and Cd at 400 eV": -5.0, "Tc_sv_GW and Cd_sv_GW at 900 eV": 7.1}}, {"distance_Å": 1.3, "all_electrons_eV": 60.12, "VASP_eV": {"Tc and Cd at 400 eV": 28.34, "Tc_pv and Cd at 400 eV": 57.34, "Tc_sv_GW and Cd_sv_GW at 900 eV": 62.85}, "error_in_%": {"Tc and Cd at 400 eV": -52.9, "Tc_pv and Cd at 400 eV": -4.6, "Tc_sv_GW and Cd_sv_GW at 900 eV": 4.5}}, {"distance_Å": 1.4, "all_electrons_eV": 39.67, "VASP_eV": {"Tc and Cd at 400 eV": 22.12, "Tc_pv and Cd at 400 eV": 38.48, "Tc_sv_GW and Cd_sv_GW at 900 eV": 40.76}, "error_in_%": {"Tc and Cd at 400 eV": -44.2, "Tc_pv and Cd at 400 eV": -3.0, "Tc_sv_GW and Cd_sv_GW at 900 eV": 2.8}}, {"distance_Å": 1.5, "all_electrons_eV": 26.09, "VASP_eV": {"Tc and Cd at 400 eV": 17.09, "Tc_pv and Cd at 400 eV": 26.01, "Tc_sv_GW and Cd_sv_GW at 900 eV": 26.49}, "error_in_%": {"Tc and Cd at 400 eV": -34.5, "Tc_pv and Cd at 400 eV": -0.3, "Tc_sv_GW and Cd_sv_GW at 900 eV": 1.5}}, {"distance_Å": 1.6, "all_electrons_eV": 16.98, "VASP_eV": {"Tc and Cd at 400 eV": 12.69, "Tc_pv and Cd at 400 eV": 17.4, "Tc_sv_GW and Cd_sv_GW at 900 eV": 17.13}, "error_in_%": {"Tc and Cd at 400 eV": -25.3, "Tc_pv and Cd at 400 eV": 2.4, "Tc_sv_GW and Cd_sv_GW at 900 eV": 0.8}}, {"distance_Å": 1.8, "all_electrons_eV": 6.621, "VASP_eV": {"Tc and Cd at 400 eV": 5.907, "Tc_pv and Cd at 400 eV": 7.048, "Tc_sv_GW and Cd_sv_GW at 900 eV": 6.652}, "error_in_%": {"Tc and Cd at 400 eV": -10.8, "Tc_pv and Cd at 400 eV": 6.4, "Tc_sv_GW and Cd_sv_GW at 900 eV": 0.5}}, {"distance_Å": 2.0, "all_electrons_eV": 1.849, "VASP_eV": {"Tc and Cd at 400 eV": 1.851, "Tc_pv and Cd at 400 eV": 2.063, "Tc_sv_GW and Cd_sv_GW at 900 eV": 1.861}}, {"distance_Å": 2.2, "all_electrons_eV": -0.213, "VASP_eV": {"Tc and Cd at 400 eV": -0.142, "Tc_pv and Cd at 400 eV": -0.117, "Tc_sv_GW and Cd_sv_GW at 900 eV": -0.202}}, {"distance_Å": 2.4, "all_electrons_eV": -0.977, "VASP_eV": {"Tc and Cd at 400 eV": -0.925, "Tc_pv and Cd at 400 eV": -0.927, "Tc_sv_GW and Cd_sv_GW at 900 eV": -0.963}}]}, "notes_on_the_results": {"doubts": ["r²SCAN's lowest free Tc atom has a hybrid of s and dz², where Hartree–Fock's and CCSD(T)'s is d⁵s². So their curves end in unlike atoms, and r²SCAN's last few eV are less sure, as are the formulas' errors against them.", "CCSD(T) isn't given at 1.4 Å, where its two bases seem to have ended in unlike determinants."]}, "run_times": ["a free atom's levels in PySCF, in r²SCAN and then Hartree–Fock, to choose its frozen core, 2 runs (1 atoms): 3 to 6 s each on 16 vCPUs (AMD EPYC).", "all-electron runs of a free atom in PySCF: a search of its configurations in r²SCAN, and then LDA, PBE0, ωB97M-V, Hartree–Fock, MP2 and CCSD(T), 2 runs (1 atoms): 22 to 128 s each on 16 vCPUs (AMD EPYC).", "all-electron runs of the pair at each distance in PySCF: a search of its configurations in r²SCAN, and then LDA, PBE0, ωB97M-V, Hartree–Fock, MP2 and CCSD(T) (2 atoms): 9,980 s on 32 vCPUs (AMD EPYC).", "a search of the pair's configurations, in all-electron Hartree–Fock in PySCF (2 atoms): 6,553 s on 16 vCPUs (AMD EPYC).", "all-electron runs of a free atom in PySCF, from each high-spin filling of its s and d orbitals: r²SCAN, LDA, PBE0, ωB97M-V, Hartree–Fock, MP2 and CCSD(T) (1 atoms): 650 s on 16 vCPUs (Intel Xeon).", "all-electron runs of the pair in PySCF, in each method, from its free atoms' Hartree–Fock orbitals (2 atoms): 4,193 s on 16 vCPUs (AMD EPYC).", "all-electron r²SCAN single points without spin in PySCF, of the pair and its atoms (2 atoms): 232 s on 16 vCPUs (AMD EPYC)."]}